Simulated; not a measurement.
{"formula": "C20H8S2", "space_group": "P2_1/c", "property": "band gap", "method": {"name": "HSE06, without phonons or spin–orbit coupling, but for the values that name the coupling", "program": "dft", "known_error": ""}, "notes": ["Coordinates of k are in the reciprocal axes of the conventional cell."], "structure": {"cell": {"a": 9.59, "b": 4.321, "c": 16.836, "beta": 116.37}, "sites": [["C", "4e", 0.023, 0.2075, 0.0713], ["C", "4e", 0.0457, 0.0897, 0.641], ["C", "4e", 0.0934, 0.4942, 0.8546], ["C", "4e", 0.1248, 0.6078, 0.4884], ["C", "4e", 0.1471, 0.095, 0.0579], ["C", "4e", 0.2042, 0.0096, 0.6966], ["C", "4e", 0.2412, 0.5958, 0.9143], ["C", "4e", 0.2591, 0.6982, 0.4836], ["C", "4e", 0.3002, 0.1731, 0.1116], ["C", "4e", 0.3281, 0.1232, 0.6829], ["H", "4e", 0.0853, 0.1658, 0.303], ["H", "4e", 0.2303, 0.648, 0.2517], ["H", "4e", 0.3412, 0.511, 0.9069], ["H", "4e", 0.4453, 0.0506, 0.7272], ["S", "4e", 0.4196, 0.5168, 0.5712]], "relaxed_in": "r²SCAN+rVV10", "starting_structure": "a measured one from the Crystallography Open Database"}, "values": {"band_gap_eV": 2.44, "gap_type": "direct", "valence_top_at": "zone-boundary point k = (0.5, 0.5, −0.5)", "conduction_bottom_at": "zone-boundary point k = (0.5, 0.5, −0.5)", "least_direct_gap_eV": 2.44, "band_gap_with_spin_orbit_eV": 2.44}, "ground_state": {"method": "r²SCAN+rVV10", "program": "dft", "energy_above_hull_meV_per_atom": 160, "band_gap_eV": 2.0, "magnetic_order": "none"}, "notes_on_the_results": {"notes": ["The valence bands are as high at the zone-boundary point k = (0, 0.5, 0), to within 0.01 eV.", "The conduction bands are as low at the zone-boundary point k = (0.5, 0.5, 0), to within 0.01 eV.", "Spin–orbit coupling doesn't change the gap in r²SCAN on this structure, and so is taken not to change HSE06's."]}, "run_times": {"this_property": ["HSE06 single point with band energies (60 atoms, 18 k-points, bands at 6 k-points): 50 s on 32 vCPUs (Intel Xeon).", "r²SCAN single point, 2 runs (60 atoms): 12 s (16 k-points) and 28 s (72 k-points) on 16 vCPUs (Intel Xeon).", "r²SCAN single point with band energies, 4 runs (60 atoms, 16 k-points): from 5 s (bands at 10 k-points) to 47 s (bands at 55 k-points) on 16 vCPUs, summing to 83 s.", "r²SCAN+SOC single point with band energies (60 atoms, 16 k-points, with a search for the band edges over many further k-points): 25 s on 16 vCPUs (AMD EPYC).", "Together these used 66 vCPU-minutes.", "Of these, the runs added for a study of the band edges with spin–orbit coupling (methods run: r²SCAN, r²SCAN+SOC) used 39 vCPU-minutes.", "A calculation may also rest on runs that weren't added for it."]}}